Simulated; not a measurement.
{"formula": "BaZrS3", "space_group": "Pnma", "property": "the electronic and static permittivities, Born charges and optical vibrations at Γ", "method": {"name": "the dielectric response, starting from the crystal as relaxed in RPBE", "program": "our DFT code", "run_in": "RPBE", "as_run": ["Our DFT code calculated the response to a field and the vibrations at Γ by perturbation theory in RPBE, for the relaxed crystal."], "by_quantity": ["birefringence: RPBE, of the electrons alone, at long wavelengths; in size", "refractive index: RPBE, of the electrons alone, at long wavelengths"], "in_general": "Perturbation theory gives the electronic permittivity and, except in most magnets, the Born charges. Where it can't take the ground state's functional, another stands in. Harmonic vibrations give the ions' part. Against measurements, r²SCAN's electronic permittivity was typically 5% off (HSE06's 2%), at worst 31% high or 66% low, and the top frequency 3%. Across 120 crystals, r²SCAN's static permittivity was typically 4% off below 20, and 21% above. Our DFT code gives the electrons' response and force constants. A repeat uses VASP. Our own scripts take slopes where runs give only forces or Berry phases, impose symmetry and sum rules, find the modes, and apply Gonze and Lee's formulas.", "caveats": ["In our tests r²SCAN's ε∞ was 7% above measurement in GaAs, but 29% in Cu₂O, whose band edge has d states."]}, "notes": ["Our DFT code calculated the response to a field and the vibrations at Γ by perturbation theory in RPBE, for the relaxed crystal."], "caution": "Some of these results are doubtful; see the notes after them.", "structure": {"cell": {"a": 7.229, "b": 10.123, "c": 7.108}, "sites": [["Ba", "4c", 0.0491, 0.25, 0.4892], ["Zr", "4a", 0, 0, 0], ["S", "4c", 0.4922, 0.25, 0.5638], ["S", "8d", 0.2121, 0.5335, 0.7122]], "relaxed_in": "RPBE", "starting_structure": "a calculated one from the Materials Project"}, "values": {"electronic_permittivity": 9.08, "static_permittivity": 144.0, "refractive_index": 3.013, "birefringence": 0.03, "lowest_optical_vibration_at_Γ_in_cm⁻¹": 37, "highest_vibration_at_Γ_without_the_longitudinal_shift_in_cm⁻¹": 394, "highest_vibration_at_Γ_with_the_longitudinal_shift_in_cm⁻¹": 394}, "notes_on_the_results": {"notes": ["Electronic permittivity ε∞, with the ions held: 9.11 along a, 9.15 along b and 8.97 along c, with a mean of 9.08. Well below the gap and above the vibrations, the mean gives a refractive index of 3.013, and the birefringence is 0.030. In RPBE, whose gaps are usually too narrow, the least direct gap is only 1.14 eV, so the index and the figures that follow from it may be too large. In our tests r²SCAN's ε∞ was 7% above measurement in GaAs, but 29% in Cu₂O, whose band edge has d states.", "Born charges in e, as means over directions: Ba +2.74, Zr +7.75, S1 −3.50 (principal values −6.37, −2.22 and −1.93), S2 −3.49 (principal values −6.26, −2.13 and −2.08).", "Static permittivity, with the ions free and the cell held: 123 along a, 138 along b and 171 along c, with a mean of 144. Of the 135 that the ions add to the mean, 41.0 comes from the vibration at 47 cm⁻¹ (kinetic energy 73% Zr, 16% Ba and 11% S), 20.1 from that at 37 cm⁻¹ (87% Zr) and 17.0 from that at 58 cm⁻¹ (56% Zr and 39% Ba). The polar vibrations' mean frequency, weighted by what each adds and taken over inverse squares, is 54 cm⁻¹.", "Optical vibrations at Γ, without the longitudinal shift, run from 37 to 394 cm⁻¹, and number 57. The lowest one's kinetic energy is 87% Zr, and the highest one's 100% S. With the field that a long polar wave brings, the polar vibrations reach 362 cm⁻¹ at most, so the highest frequency is still the 394 of one that isn't polar."], "on_the_method": {"caveats": ["In RPBE, whose gaps are usually too narrow, the least direct gap is only 1.14 eV, so the index and the figures that follow from it may be too large."]}}, "run_times": {"this_calculation": ["Our DFT code, RPBE DFPT Γ-point phonons, permittivity and Born charges with their ground state (20 atoms, 54 k-points, 245-point k-mesh for the density and further k-points of its own for the field's response): 7.5 min on 16 vCPUs (AMD EPYC).", "Our DFT code, RPBE DFPT Γ-point phonons with their ground state (20 atoms, 200 k-points): 3.0 min on 16 vCPUs (Intel Xeon).", "Together these used 2.8 vCPU-hours."]}}